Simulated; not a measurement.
{"formula": "NiAuZn6", "space_group": "C2/m", "property": "orbital make-up of the electronic states", "method": {"name": "r²SCAN, with Löwdin's projections of the states", "program": "our DFT code", "known_error": "In our tests on 61 crystals, our DFT code and VASP agreed within 0.05 eV on a centre and 1 point on a share nine times in ten, but another choice of orbitals often changes a share by 10 to 60% of itself, and typically moves a centre by 0.1 eV, or by 0.3 for an early metal's d and 0.7 for a metal's p."}, "notes": ["Our DFT code projects the states on free atoms' orbitals, made orthogonal by Löwdin's method, and our own script averages over energy, so counts and shares are approximate.", "A shell's centre is the mean energy of the middle 80% of its filled states, over all its element's atoms, and its marks are the means around their 10% and 90% points. Its count includes its share of the bonds, so a formally empty shell has one too.", "In our tests against measurement (in arXiv:1505.05245 and arXiv:2007.11150), r²SCAN put the d states of Zn and Cd 1.6 to 3.2 eV too high.", "Energies are from the Fermi level, and states are counted down to −12 eV, or −17 for Zn 3d. A shell may have gaps between its marks, so its centre is a mean and needn't be a level. Weight in a distant band can pull a mark far out, and the centre too.", "Densities of states are of both spins, and are converged to about 5%, except beside narrow peaks and in dips. Those at the Fermi level are averaged over about 0.1 eV, so beside a steep edge they take in its tail.", "These states are calculated without spin–orbit coupling, which would split Au 5d."], "caution": "Some of these results are doubtful; see the notes after them.", "values": {"filled_shells": {"Ni 3d": {"electrons_per_atom": 9.1, "centre_eV": -1.53, "lower_mark_eV": -2.8, "upper_mark_eV": -0.8}, "Au 5d": {"electrons_per_atom": 9.8, "centre_eV": -5.34, "lower_mark_eV": -7.4, "upper_mark_eV": -3.8}, "Zn 3d": {"electrons_per_atom": 10.0, "centre_eV": -7.8, "lower_mark_eV": -8.5, "upper_mark_eV": -7.1}}, "states_at_the_fermi_level_per_eV_per_atom": 0.25, "mean_states_per_eV_per_atom_in_ranges_from_the_fermi_level": {"−1.5 to 0 eV": 0.63, "−0.3 to 0 eV": 0.27, "0 to 0.3 eV": 0.24, "0 to 1.5 eV": 0.22}, "shares_at_the_fermi_level_percent": {"Ni 3d": 24, "Au 5d": 2, "Zn 3d": 2, "the rest": 73}, "states_at_the_fermi_level_per_eV_per_atom_of_its_element": {"Ni 3d": 0.47, "Au 5d": 0.047, "Zn 3d": 0.005}}, "structure": {"cell": {"a": 11.774, "b": 4.356, "c": 4.773, "beta": 113.08}, "sites": [["Ni", "2a", 0, 0, 0], ["Au", "2d", 0, 0.5, 0.5], ["Zn", "4i", 0.1306, 0, 0.7079], ["Zn", "4i", 0.2373, 0, 0.3218], ["Zn", "4i", 0.3802, 0, 0.9067]], "relaxed_in": "r²SCAN", "starting_structure": "a calculated one from the Alexandria database"}, "ground_state": {"method": "r²SCAN", "program": "our DFT code", "energy_above_hull_meV_per_atom": 88, "magnetic_order": "none"}, "notes_on_the_results": {"notes": ["Within 1.5 eV of the Fermi level the density of states, per eV and atom and averaged over about 0.1 eV, is highest (1.12) at −1.15 eV. It stays above half of that from −2.28 to −0.73 eV, which reaches beyond those 1.5 eV. Within 1.5 eV of the Fermi level it is lowest (0.19) at +1.15 eV.", "The rest of the states lies in shells that aren't named, such as most elements' outer s, or in no orbital, as between the atoms. At the Fermi level it is so large that the named shells are a poor description. Most metals' empty p shells aren't projected on, so their neighbours' counts and shares take in part of that weight."]}, "run_times": {"this_property": ["Our DFT code, r²SCAN single point with density of states (8 atoms, 648 k-points, 3,840-point k-mesh for the density of states): 50 s on 16 vCPUs (Intel Xeon)."]}}